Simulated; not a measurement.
{"formula": "Y2TiMnSi2", "space_group": "P-4m2", "property": "orbital make-up of the electronic states", "method": {"name": "r²SCAN, with Löwdin's projections of the states", "program": "our DFT code", "known_error": "In our tests on 61 crystals, our DFT code and VASP agreed within 0.05 eV on a centre and 1 point on a share nine times in ten, but another choice of orbitals often changes a share by 10 to 60% of itself, and typically moves a centre by 0.1 eV, or by 0.3 for an early metal's d and 0.7 for a metal's p."}, "notes": ["Our DFT code projects the states on free atoms' orbitals, made orthogonal by Löwdin's method, and our own script averages over energy, so counts and shares are approximate.", "A shell's centre is the mean energy of the middle 80% of its filled states, over all its element's atoms, and its marks are the means around their 10% and 90% points. Its count includes its share of the bonds, so a formally empty shell has one too.", "Energies are from the Fermi level, and states are counted down to −12 eV, or −17 for Y 4d, Ti 3d and Si 3p. A shell may have gaps between its marks, so its centre is a mean and needn't be a level. Weight in a distant band can pull a mark far out, and the centre too.", "Densities of states are of both spins, and are converged to about 5%, except beside narrow peaks and in dips. Those at the Fermi level are averaged over about 0.1 eV, so beside a steep edge they take in its tail.", "The rest of the states lies in shells that aren't named, such as most elements' outer s, or in no orbital, as between the atoms. Most metals' empty p shells aren't projected on, so their neighbours' counts and shares take in part of that weight.", "The d shell of Y is wide enough to take in part of the neighbours' states, so its weight in the filled states and at the Fermi level can be too high.", "The remaining notes are on the crystal's structure and ground state.", "r²SCAN can give a metal moments that are too large, or that the real one lacks, and can choose the wrong order."], "values": {"filled_shells": {"Y 4d": {"electrons_per_atom": 2.1, "centre_eV": -2.05, "lower_mark_eV": -6.1, "upper_mark_eV": -0.5}, "Ti 3d": {"electrons_per_atom": 2.9, "centre_eV": -1.65, "lower_mark_eV": -4.4, "upper_mark_eV": -0.3}, "Mn 3d": {"electrons_per_atom": 5.6, "centre_eV": -2.67, "lower_mark_eV": -3.8, "upper_mark_eV": -0.8}, "Si 3p": {"electrons_per_atom": 3.3, "centre_eV": -2.55, "lower_mark_eV": -4.3, "upper_mark_eV": -1.0}}, "states_at_the_fermi_level_per_eV_per_atom": 0.44, "mean_states_per_eV_per_atom_in_ranges_from_the_fermi_level": {"−1.5 to 0 eV": 0.72, "−0.3 to 0 eV": 0.48, "0 to 0.3 eV": 0.57, "0 to 1.5 eV": 0.75}, "shares_at_the_fermi_level_percent": {"Ti 3d": 33, "Y 4d": 29, "Mn 3d": 23, "Si 3p": 8, "the rest": 7}, "states_at_the_fermi_level_per_eV_per_atom_of_its_element": {"Y 4d": 0.39, "Ti 3d": 0.87, "Mn 3d": 0.62, "Si 3p": 0.1}}, "structure": {"cell": {"a": 4.023, "c": 7.402}, "sites": [["Y", "2g", 0, 0.5, 0.344], ["Ti", "1a", 0, 0, 0], ["Mn", "1b", 0.5, 0.5, 0], ["Si", "2g", 0, 0.5, 0.7709]], "relaxed_in": "r²SCAN", "starting_structure": "a calculated one from the Open Quantum Materials Database"}, "ground_state": {"method": "r²SCAN", "program": "our DFT code", "energy_above_hull_meV_per_atom": 0, "magnetic_order": "ferrimagnetic"}, "notes_on_the_results": {"notes": ["Within 1.5 eV of the Fermi level the density of states, per eV and atom and averaged over about 0.1 eV, is highest (1.19) at −1.10 eV. It stays above half of that from −1.53 to −0.58 eV, which reaches beyond those 1.5 eV. Within 1.5 eV of the Fermi level it is lowest (0.38) at −0.35 eV."]}, "run_times": {"this_property": ["Our DFT code, r²SCAN single point with density of states (6 atoms, 720 k-points, 2,304-point k-mesh for the density of states, spin-polarised): 64 s on 16 vCPUs (Intel Xeon)."]}}